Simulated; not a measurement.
{"formula": "Fr2UO2S2", "space_group": "C2/m", "property": "refractive index and optical absorption", "method": {"name": "r²SCAN with spin–orbit coupling, by independent particles, with the shift that would give HSE06's gap without the coupling, and without excitons, local fields or phonons", "program": "dft", "known_error": "In our tests it missed 15 measured gaps of compounds of Tl, Pb or Bi by 0.4 eV on average, mostly too low, and eight refractive indices were 4% too high."}, "notes": ["Each transition is smeared by 0.1 eV, which limits how well an onset is placed.", "The remaining notes are on the crystal's structure and ground state.", "Nearly all the compounds of Fr from which the hull is built are copies of like elements' compounds, so a missing competing phase is likelier than usual.", "The gap in r²SCAN+rVV10 is typically 20 to 30% too narrow, by our tests.", "With spin–orbit coupling a gap in r²SCAN+rVV10 is usually too narrow, so it needn't be nearer the real one than the gap without."], "caution": "Some of these results are doubtful; see the notes after them.", "structure": {"cell": {"a": 13.663, "b": 4.139, "c": 7.924, "beta": 118.46}, "sites": [["Fr", "4i", 0.1751, 0, 0.686], ["U", "2a", 0, 0, 0], ["O", "4i", 0.1468, 0, 0.0607], ["S", "4i", 0.4617, 0, 0.7512]], "relaxed_in": "r²SCAN+rVV10", "starting_structure": "a guess, made by putting other elements into another crystal's structure, with its cell estimated from like compounds, by learned potentials and a fit to DFT's volumes"}, "values": {"refractive_index_at_long_wavelengths": 2.07, "electronic_permittivity": 4.28, "refractive_index_at_589_nm": 2.22, "refractive_index_at_589_nm_by_polarisation": {"at 18° from a": 2.0, "at 11° from c": 2.16, "along b": 2.48}, "birefringence_at_long_wavelengths": 0.269, "birefringence_at_589_nm": 0.478, "abbe_number": null, "onset_of_direct_absorption_at_1_per_μm_eV": 2.5, "onset_above_band_gap_eV": 0.22, "onset_of_direct_absorption_at_10_per_μm_eV": 2.78, "direct_absorption_at_589_nm_per_μm": 0, "efficiency_of_an_ideal_solar_cell_0.5_μm_thick_by_direct_absorption_percent": 11.6}, "ground_state": {"method": "r²SCAN+rVV10", "program": "dft", "energy_above_hull_meV_per_atom": 0, "magnetic_order": "none"}, "notes_on_the_results": {"notes": ["Every transition is moved up by 1.05 eV, which without the coupling would make the least direct gap 2.73 eV, as in HSE06. The coupling narrows r²SCAN's least direct gap by 0.31 eV, to 1.37 eV, which the shift makes 2.42 eV. It narrows r²SCAN's band gap by 0.36 eV, and the same change turns the 2.63 eV in HSE06 into 2.27 eV.", "Some polarisation reaches 1 per μm at 2.47 eV, and at 2.71 eV all of them do, a spread of 0.24 eV. The first polarisation lies along b and the last nearly perpendicular to the bc plane, 90° apart.", "Up to 9 eV, the mean ε₂, smoothed by 0.1 eV, has 5 peaks, of which the lowest in energy and the most prominent are 2.5 at 2.9 eV, 2.2 at 3.7 eV, 1.9 at 5.3 eV and 5.7 at 8.4 eV.", "The mean index rises by 0.2822 from 656 to 486 nm, for an Abbe number of 4.3, which doesn't count, since the crystal absorbs at or near those wavelengths.", "Sunlight (AM1.5G) offers 9.4 mA/cm² above the band gap of 2.27 eV, of which a film 500 nm thick on a mirror, with no reflection at its front, absorbs 6.4 by direct transitions. With only the radiative loss of a perfect absorber with that gap, a film's efficiency would be 11.6%.", "Without the coupling, by the same functional and shift, absorption would reach 1 per μm at 2.73 eV, which is 0.10 eV above its band gap of 2.63 eV; the spread between polarisations would be 0.12 eV; the index at 589 nm would be 2.21; a film's efficiency would be 7.9%.", "With an empty 5f shell, the real absorption can begin far under HSE06's gap. UO₃'s begins about 1 eV under it (Wei et al., Chem. Sci. 16, 6744, 2025), and uranyl salts absorb from 2.5 eV (Skrodzki et al., Sci. Rep. 8, 11629, 2018), though our HSE06 gives UO₂F₂ a gap of 5.0 eV. r²SCAN misplaces the f levels of uranium, so the transitions from or to them are unreliable."]}, "run_times": {"this_property": ["r²SCAN single point, 2 runs (7 atoms): 16 s (48 k-points) and 40 s (189 k-points) on 4 vCPUs (Intel Xeon).", "r²SCAN single point with band energies, 3 runs (7 atoms, 48 k-points): from 20 s (bands at 11 k-points) to 48 s (bands at 106 k-points) on 4 vCPUs (Intel Xeon), summing to 90 s.", "HSE06 single point with band energies (7 atoms, 54 k-points, bands at 9 k-points): 3.2 min on 16 vCPUs (AMD EPYC).", "r²SCAN+SOC single point with band energies (7 atoms, 48 k-points, with a search for the band edges over many further k-points): 2.5 min on 16 vCPUs (Intel Xeon).", "r²SCAN+SOC single point with independent-particle optics (7 atoms, 108 k-points, 2,916-point k-mesh for the optics, 96 empty bands): 24 min on 32 vCPUs (Intel Xeon).", "r²SCAN single point with independent-particle optics (7 atoms, 108 k-points, 2,916-point k-mesh for the optics, 48 empty bands): 73 s on 16 vCPUs (AMD EPYC).", "r²SCAN single point with independent-particle optics (7 atoms, 96 k-points, 48 empty bands, k·p interpolation between the k-points): 16 min on 4 vCPUs (Intel Xeon).", "Together these used 16 vCPU-hours."]}}